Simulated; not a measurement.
{"formula": "Sr2Ir4InSn3", "space_group": "P-4m2", "property": "optical response and colour of a metal", "method": {"name": "r²SCAN", "program": "dft", "known_error": "In our tests on 21 metals, its reflectance near 633 nm missed the measured one by 4 percentage points in the median, but by 19 to 28 in copper, TiN and AuAl₂, and in an earlier test by 38 in VN."}, "notes": ["The spectrum is that of independent particles, without local fields or spin–orbit coupling. The free electrons' damping isn't calculated, but taken as 0.1 eV. The transitions between bands are smeared by 0.1 eV, and their lifetimes, which would smooth peaks and dips, are left out.", "A reflectance is a flat surface's at normal incidence, and the colour is that of its mirror reflection in daylight. They and ε are means over polarisations. The film is free-standing and has that mean ε, and the sunlight is AM1.5G. The sphere is far smaller than the wavelength, and a value for a range is a mean over photon energy.", "The lowest plasmon is taken as the first energy at which ε₁ rises through zero with an ε₂ under 2, or under 5 if that zero is sharp. The strongest peak of energy loss can lie far higher. Over 8 eV ε₁ often grazes zero, so the plasmon can be many eV wide, and another zero could have counted. Its energy hasn't been tested against measurement."], "structure": {"cell": {"a": 4.483, "c": 11.048}, "sites": [["Sr", "2g", 0, 0.5, 0.2444], ["Ir", "1a", 0, 0, 0], ["Ir", "1b", 0.5, 0.5, 0], ["Ir", "2g", 0, 0.5, 0.6347], ["In", "1c", 0.5, 0.5, 0.5], ["Sn", "1d", 0, 0, 0.5], ["Sn", "2g", 0, 0.5, 0.8733]], "relaxed_in": "r²SCAN", "starting_structure": "a calculated one from the Alexandria database"}, "values": {"unscreened_plasma_energy_of_free_electrons_eV": 3.6, "least_unscreened_plasma_energy_over_polarisations_eV": 2.8, "polarisation_of_plasmon_and_onset": "across c", "lowest_plasmon_eV": 12.75, "interband_onset_eV": null, "reflectance_percent": {"450 nm": 50, "550 nm": 56, "633 nm": 56, "650 nm": 57}, "permittivity_at_633_nm": {"ε1": -3.7, "ε2": 17}, "interband_ε2": {"0.5 eV": 62, "0.75 eV": 53, "1 eV": 36, "1.25 eV": 26, "1.5 eV": 22, "2 eV": 17, "3 eV": 8.7, "5 eV": 4.9}, "plasmonic_quality_−ε1/ε2_at_633_nm": 0.22, "colour_CIELAB": {"L*": 79, "a*": -2, "b*": 5, "C*": 6}, "sunlight_absorbed_by_an_opaque_piece_percent": 41, "daylight_through_a_10_nm_film_percent": 29, "width_of_hyperbolic_range_eV": 0.0, "absorption_of_a_small_sphere_in_water_um2_per_um3": {"400 to 700 nm": 23, "700 to 1350 nm": 5.3}, "mean_interband_ε2_from_800_to_2500_nm": 39}, "ground_state": {"method": "r²SCAN", "program": "dft", "energy_above_hull_meV_per_atom": 0, "magnetic_order": "none"}, "notes_on_the_results": {"notes": ["The free electrons' plasma energy is 3.60 eV (3.9 across c and 2.8 along c). The plasmon is given for light polarised across c, where the crystal conducts best. That polarisation's ε₁ first rises through zero at 1.25 eV, but with an ε₂ of 24 that is too damped to count as a plasmon. The lowest zero that is sharp, or has little loss, is the plasmon at 12.75 eV.", "Up to 8 eV, the mean ε₂ of the transitions between bands has a local peak of 64 at 0.6 eV. For light polarised across c, the ε₂ of the transitions between bands is already over 1 at 0.3 eV, the lowest energy that is looked at, so no onset is given. A clear window, in which it stays under 1 just above the plasmon, is looked for only where the plasmon lies under 5 eV.", "Between 0.5 and 5 eV, a small sphere of it in water absorbs with its most prominent peak at 4.09 eV, where its cross-section for each volume is 61 μm² per μm³ and ε is −1.1 + 5.3i for the polarisation that absorbs most. The sphere's plasmon needs ε₁ near −3.5 and a small ε₂.", "From 3.63 eV to 4.33 eV, ε₁ is negative for one polarisation and positive for another, and that is the widest of several such stretches. But to count as hyperbolic it has to be larger in size than ε₂ in both, and no such range is 0.05 eV wide. Within that stretch it comes nearest at 3.83 eV, where ε is −1.7 + 6.3i across c and 1.4 + 5.3i along c."]}, "run_times": {"this_property": ["r²SCAN single point with independent-particle optics (10 atoms, 256 k-points, 128-point k-mesh for the optics, 169 bands, k·p interpolation between the k-points): 2.5 min on 4 vCPUs (AMD EPYC)."]}}